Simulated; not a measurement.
{"formula": "Ca2YAg9", "space_group": "R-3m", "property": "electric field gradients and quadrupole couplings", "method": {"name": "r²SCAN", "program": "dft", "known_error": "In our tests on 74 crystals, 83 quadrupole couplings of various elements lay typically 10% from the measured ones, and within 25% four times in five, though small ones can be far off."}, "notes": ["The gradients are for atoms at rest. Vzz is the tensor's principal value of largest size. A coupling is the size of eQVzz/h, for the isotope's tabulated quadrupole moment Q (Stone, IAEA, INDC(NDS)-0833, 2021). A site's number counts its element's sites in the structure's order."], "caution": "Some of these results are doubtful; see the notes after them.", "values": {"sites": {"Ca": {"Vzz_1e21_V_per_m2": -0.25, "asymmetry": 0.0, "Vzz_axis": "along c", "isotope": "43Ca", "quadrupole_coupling_size_MHz": 0.243, "highest_NQR_line_MHz": 0.052}, "Y": {"Vzz_1e21_V_per_m2": 5.9, "asymmetry": 0.0}, "Ag1": {"Vzz_1e21_V_per_m2": -9.73, "asymmetry": 0.0}, "Ag2": {"Vzz_1e21_V_per_m2": -5.3, "asymmetry": 0.0}, "Ag3": {"Vzz_1e21_V_per_m2": 6.46, "asymmetry": 0.99}}}, "structure": {"cell": {"a": 5.587, "c": 27.966}, "sites": [["Ca", "6c", 0, 0, 0.1407], ["Y", "3a", 0, 0, 0], ["Ag", "3b", 0, 0, 0.5], ["Ag", "6c", 0, 0, 0.3329], ["Ag", "18h", 0.1658, 0.8342, 0.2501]], "relaxed_in": "r²SCAN", "starting_structure": "a calculated one from the Alexandria database"}, "ground_state": {"method": "r²SCAN", "program": "dft", "energy_above_hull_meV_per_atom": 57, "magnetic_order": "none"}, "notes_on_the_results": {"notes": ["At Ca, a coarser mesh of k-points changes the gradient by 10%.", "At Y, Ag1, Ag2 and Ag3, a coarser mesh of k-points may change the gradient by up to a quarter, or by 0.04 × 10²¹ V/m² where it is small.", "Where the asymmetry is near 1, Vzz's sign and axis say little."]}, "run_times": {"this_property": ["r²SCAN single point with electric field gradients (12 atoms, 864 k-points): 24 s on 16 vCPUs (Intel Xeon).", "r²SCAN single point with electric field gradients (12 atoms, 392 k-points): 41 s on 4 vCPUs (Intel Xeon).", "Together these used 9.1 vCPU-minutes."]}}